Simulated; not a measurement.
{"formula": "Rb", "space_group": "Fddd", "property": "plasma frequency and Fermi velocity", "method": {"name": "r²SCAN", "program": "The DFT code and BoltzTraP2 26.3.1", "known_error": "In our tests on 28 metals, its plasma frequencies missed the measured ones by 13% in the median and were mostly too high, most of all in the magnets Fe and FeSn, at 1.7 and 2.6 times the measured."}, "notes": ["BoltzTraP2 interpolated the bands from 259 irreducible k-points. The sums over the Fermi surface are at 300 K, without spin–orbit coupling. The plasma frequency is Drude's, unscreened. All electrons are taken to have one mean free path λ, which isn't calculated. Correlations that make electrons heavier are left out."], "caution": "The crystal's structure or ground state is in some doubt; see the notes after the results.", "structure": {"origin_choice": 2, "cell": {"a": 4.892, "b": 17.83, "c": 17.853}, "sites": [["Rb", "16f", 0.125, 0.2544, 0.125]], "relaxed_in": "r²SCAN", "starting_structure": "a calculated one from the Materials Project"}, "values": {"plasma_frequency_eV": 3.7, "rms_fermi_velocity_1e5_m_per_s": 7.55, "resistivity_times_mean_free_path_1e-16_ohm_m2": 27.7, "lowest_plasma_frequency_eV": 3.65, "highest_plasma_frequency_eV": 3.73, "resistivity_times_mean_free_path_along_best_axis_1e-16_ohm_m2": 27.3, "resistivity_times_mean_free_path_along_worst_axis_1e-16_ohm_m2": 28.0}, "measured": ["Measured on Rb (Im-3m): plasma energy 3.65 eV (from optical plasma edge, core polarisation neglected)."], "ground_state": {"method": "r²SCAN", "program": "dft", "energy_above_hull_meV_per_atom": 61, "magnetic_order": "none"}, "notes_on_the_results": {"notes": ["The plasma frequency is 3.73 eV along c, 3.73 along b and 3.65 along a, with a root mean square of 3.70. On their own k-mesh, these sums have 0.90 states per eV and atom at the Fermi level.", "The resistivity times λ is 27.3 × 10⁻¹⁶ Ω m² along a, 27.9 along c and 28.0 along b, with a harmonic mean of 27.7.", "The remaining notes are on the crystal's structure and ground state.", "Another structure of this formula, a measured one (COD 9012877) in space group Im-3m, lies 60 meV per atom below the crystal."]}, "run_times": {"this_property": ["r²SCAN single point with band energies (4 atoms, 160 k-points, bands at 44 k-points): 12 s on 4 vCPUs (AMD EPYC).", "r²SCAN single point with band energies, 4 runs (4 atoms, 160 k-points): from 4 s (bands at 121 k-points) to 13 s (bands at 320 k-points) on 16 vCPUs (AMD EPYC), summing to 35 s.", "BoltzTraP2, band interpolation and Boltzmann transport, 3 runs (4 atoms, 5 bands): from 4 s (44 irreducible k-points) to 5 s (259 irreducible k-points) on 4 vCPUs (AMD EPYC), summing to 14 s.", "Together these used 11 vCPU-minutes."]}}